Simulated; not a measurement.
{"formula": "Mg4In3", "space_group": "Immm", "property": "Bader charges", "method": {"name": "r²SCAN, with Bader's analysis of the density", "program": "our DFT code", "known_error": "In our tests on over 100 crystals, our DFT code's and VASP's mean charges of an element differed by 0.01 e in the median, and by about 0.3 e at most, in perchlorates, where our DFT code's match a calculation with all the electrons."}, "notes": ["Sites are numbered by element in the order of the structure's list, and are given only where an element's atoms differ by 0.05 e or more.", "A Bader charge is not an oxidation state: in a salt it's usually smaller, and in an alloy it also counts how the atoms share the space.", "Our own script averages the atoms' charges, and gives any maximum of the density on a bond between two like atoms of a non-metal or metalloid to those atoms.", "Electrons between the atoms, as in an electride, count as an atom's unless the density has a maximum there."], "values": {"mean_charges_e": {"Mg": 1.34, "In": -1.78}, "charges_of_unlike_sites_e": {"Mg1": 1.28, "Mg2": 1.4, "In1": -1.44, "In2": -1.95}, "mean_basin_volumes_Å3": {"Mg": 9.0, "In": 40.8}}, "structure": {"cell": {"a": 3.234, "b": 4.399, "c": 22.286}, "sites": [["Mg", "4i", 0, 0, 0.2873], ["Mg", "4i", 0, 0, 0.4288], ["In", "2a", 0, 0, 0], ["In", "4i", 0, 0, 0.1464]], "relaxed_in": "r²SCAN", "starting_structure": "a calculated one from the Alexandria database"}, "ground_state": {"method": "r²SCAN", "program": "our DFT code", "energy_above_hull_meV_per_atom": 9, "magnetic_order": "none"}, "run_times": {"this_property": ["Our DFT code, r²SCAN single point with Bader charges (7 atoms, 720 k-points): 31 s on 4 vCPUs (AMD EPYC)."]}}